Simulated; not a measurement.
{"formula": "Mn5Ge", "space_group": "Cmmm", "property": "surface energy and work function", "of": {"face": "(0 1 0)", "terminations": ["Ge, with Mn at 0.11 Å beneath it as cut", "2 Mn, with 2 Mn at 1.84 Å and Mn at 3.65 Å beneath it as cut"]}, "method": {"name": "r²SCAN on a slab", "program": "dft", "known_error": "In our r²SCAN tests on four faces of Fe and Ni, work functions were 0.25 to 1.0 eV too low, and Fe's mean surface energy matched measurement; other magnets' are untested."}, "notes": ["The slab was started in the crystal's magnetic order, and no other was tried at the face.", "The surface stress is rough: in our test on one face of a metal, it went from 0.8 to 1.9 N/m with the mesh and the thickness.", "The moments are sizes, for each element's outermost atoms, however deep those lie. Each is within a sphere whose radius is about 0.4 of its atom's shortest bond, so a change in that bond at the face changes the value by that alone.", "The cut breaks 26.4 Mn–Ge (2.60 to 2.64 Å) and 26.4 Mn–Mn (2.69 to 2.71 Å) bonds per nm², for the two new faces together.", "The slab's two sides differ, so its energy and stress are their means, and any pair of numbers is in the order of the terminations.", "The slab is bare and stoichiometric. A learned potential (PET-OMat) chose its cut and starting positions, from which r²SCAN relaxed it, with its middle held. A reconstruction may have been missed, and no other thickness was tried.", "The remaining notes are on the crystal's structure and ground state.", "r²SCAN can give a metal moments that are too large, or that the real one lacks, and can choose the wrong order.", "r²SCAN's large moments on Mn made several metals' volumes over 5% too large in our tests."], "caution": "The crystal's structure or ground state is in some doubt; see the notes after the results.", "values": {"mean_surface_energy_J_per_m2": 1.58, "work_function_eV": [4.07, 4.01], "mean_tensile_surface_stress_averaged_over_directions_N_per_m": -0.2, "outer_atoms_move_out_from_slab_middle_A": [{"Ge": -0.13}, {"Mn": {"least": -0.13, "greatest": 0.08}}], "moment_within_spheres_of_topmost_atoms_μB": [{"Mn": 4.08}, {"Mn": {"least": 3.83, "greatest": 4.18}}], "their_moment_within_spheres_in_the_crystal_μB": [{"Mn": 3.34}, {"Mn": 3.29}]}, "structure": {"cell": {"a": 3.9, "b": 11.036, "c": 3.883}, "sites": [["Mn", "2a", 0, 0, 0], ["Mn", "4i", 0, 0.3343, 0], ["Mn", "4j", 0, 0.1675, 0.5], ["Ge", "2c", 0.5, 0, 0.5]], "relaxed_in": "r²SCAN", "starting_structure": "a calculated one from the Alexandria database", "slab": {"atoms": 12, "thickness_A": 11.0, "surface_cell": {"a": 3.88, "b": 3.9, "gamma": 90.0}}}, "ground_state": {"method": "r²SCAN", "program": "dft", "energy_above_hull_meV_per_atom": 23, "magnetic_order": "ferrimagnetic", "kind_of_order_is_decided_in_this_method": false}, "notes_on_the_results": {"notes": ["The remaining notes are on the crystal's structure and ground state.", "The magnetic order is undecided, since the runs disagree on how the lowest states rank.", "In its magnetic order, a distortion shifts atoms by up to 0.08 Å, which is averaged out in the structure that is given."]}, "run_times": {"this_property": ["The learned potential PET-OMat, first guess at the structure, which DFT may not use (6 atoms): 9 s on 4 vCPUs (Intel Xeon).", "The learned potential PET-OMat, screening and relaxations of candidate slabs, 3 runs (at most 96 atoms): from 32 s (1 face) to 4.1 min (13 faces) on 16 vCPUs, summing to 5.4 min.", "r²SCAN relaxation in a fixed cell (12 atoms, 100 k-points, spin-polarised, cell with vacuum, 5 steps): 41 s on 16 vCPUs (AMD EPYC).", "r²SCAN single point, 2 runs (spin-polarised): 2.0 min (12 atoms, 196 k-points, cell with vacuum) and 2.3 min (6 atoms, 2,352 k-points) on 4 vCPUs (Intel Xeon 6975P-C).", "r²SCAN single point, 5 runs (spin-polarised): from 43 s (6 atoms, 3,332 k-points) to 63 s (18 atoms, 140 k-points, cell with vacuum) on 16 vCPUs (AMD EPYC), summing to 4.6 min.", "r²SCAN relaxation in a fixed cell, 3 runs (18 atoms, spin-polarised, cell with vacuum): from 56 s (70 k-points, 6 steps) to 91 s (70 k-points, 7 steps) on 16 vCPUs (AMD EPYC), summing to 3.6 min.", "Together these used 4.1 vCPU-hours.", "These runs were for 4 cuts of its faces together."]}}